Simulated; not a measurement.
{"series": "On LaCl₃(10-10), one La atom takes 2 of an anionic ligand in exchange for the surface's halide", "what_changes": "the ligand", "about": "These values are gathered from the members' own records, and the series may have further members that aren't given here. A pair of members is compared in the methods that have both. The methods disagree on it if two put it in opposite orders, each by more than any stated margin, and it's otherwise too close to tell if one is within that margin. Signs are counted likewise. A percentage is null where the mean size is within the margin. Agreement between methods doesn't show that they're right.", "quantities": [{"quantity": "the energy to take up the last ligand from its acid, in eV", "methods_and_checks": ["A model of a step in thermal atomic layer etching. Materials and reagents are varied systematically, so this pair needn't be a known or workable etch. Each value is the energy of its equation's right side less the left, so a large positive one is a very unfavourable step. What isn't in square brackets is a gas. Each gas is the one written molecule, though some would condense or form dimers, as those of Al and Ga do strongly. Plane-wave PAW DFT, with no zero-point terms. Learned potentials proposed the structures, r²SCAN+rVV10 converged them, and any other method is a single point on those. RPBE has no dispersion term, so can put a state that dispersion binds, as it does a large adsorbed molecule, far too high. This sort missed our check against the temperatures at which chlorosilanes and TiCl₄ begin to etch fluoride powders, which tests only an order. Over 17 cases, the energy of an atom's whole removal from one flat face in r²SCAN+rVV10 put 28 of 38 like pairs (74%) in the measured order, where the mark was 75% and chance gives 50%. Those cases rest on seven slabs, and no other ligand or sort of surface was tested. With two or more ligands on the atom, one search alone can miss a far lower form. "], "members": [{"member": "Br", "note": "[La with 1 Br] + HBr → [La with 2 Br] + HCl.", "r²SCAN+rVV10": -0.09, "HSE06-D3(BJ)": -0.14, "rev-vdW-DF2": -0.07, "RPBE": -0.04, "ωB97M-V": -0.09}, {"member": "CF₃COO", "note": "[La with 1 CF₃COO] + CF₃COOH → [La with 2 CF₃COO] + HCl.", "r²SCAN+rVV10": -0.23, "HSE06-D3(BJ)": -0.02, "rev-vdW-DF2": -0.15, "RPBE": 0.33, "ωB97M-V": -0.25}, {"member": "CH₃", "note": "[La with 1 CH₃] + CH₄ → [La with 2 CH₃] + HCl. With 2 CH₃, a form with a ligand on a neighbouring atom may lie lower.", "r²SCAN+rVV10": 3.04, "HSE06-D3(BJ)": 3.03, "rev-vdW-DF2": 2.92, "RPBE": 2.92, "ωB97M-V": 3.02}, {"member": "CH₃COO", "note": "[La with 1 CH₃COO] + CH₃COOH → [La with 2 CH₃COO] + HCl.", "r²SCAN+rVV10": -0.17, "HSE06-D3(BJ)": -0.07, "rev-vdW-DF2": -0.15, "RPBE": 0.18, "ωB97M-V": -0.21}, {"member": "C₂H₅", "note": "[La with 1 C₂H₅] + C₂H₆ → [La with 2 C₂H₅] + HCl. With 2 C₂H₅, a form with a ligand on a neighbouring atom may lie lower.", "r²SCAN+rVV10": 2.96, "HSE06-D3(BJ)": 2.95, "rev-vdW-DF2": 2.85, "RPBE": 3.04, "ωB97M-V": 2.96}, {"member": "H", "note": "[La with 1 H] + H₂ → [La with 2 H] + HCl. With 2 H, a form with a ligand on a neighbouring atom may lie lower. With 2 H, 1 H lies under the surface, and no way there was calculated. So that state's energy isn't that of binding on top.", "r²SCAN+rVV10": 2.31, "HSE06-D3(BJ)": 2.24, "rev-vdW-DF2": 2.21, "RPBE": 1.67, "ωB97M-V": 2.28}, {"member": "HCOO", "note": "[La with 1 HCOO] + HCOOH → [La with 2 HCOO] + HCl.", "r²SCAN+rVV10": -0.08, "HSE06-D3(BJ)": 0.04, "rev-vdW-DF2": -0.06, "RPBE": 0.15, "ωB97M-V": -0.11}, {"member": "I", "note": "[La with 1 I] + HI → [La with 2 I] + HCl.", "r²SCAN+rVV10": -0.04, "HSE06-D3(BJ)": -0.18, "rev-vdW-DF2": 0.0, "RPBE": 0.05, "ωB97M-V": -0.05}, {"member": "Me₂amd", "note": "[La with 1 Me₂amd] + H(Me₂amd) → [La with 2 Me₂amd] + HCl. With 2 Me₂amd, a ligand is mainly bonded to a neighbouring La atom. Me₂amd is N,N'-dimethylacetamidinate.", "r²SCAN+rVV10": 0.53, "HSE06-D3(BJ)": 0.49, "rev-vdW-DF2": 0.47, "RPBE": 1.24, "ωB97M-V": 0.52}, {"member": "NH₂", "note": "[La with 1 NH₂] + NH₃ → [La with 2 NH₂] + HCl.", "r²SCAN+rVV10": 1.33, "HSE06-D3(BJ)": 1.36, "rev-vdW-DF2": 1.27, "RPBE": 1.25, "ωB97M-V": 1.33}, {"member": "NMe₂", "note": "[La with 1 NMe₂] + HNMe₂ → [La with 2 NMe₂] + HCl. NMe₂ is dimethylamide.", "r²SCAN+rVV10": 1.54, "HSE06-D3(BJ)": 1.58, "rev-vdW-DF2": 1.46, "RPBE": 1.87, "ωB97M-V": 1.55}, {"member": "OCH₃", "note": "[La with 1 OCH₃] + CH₃OH → [La with 2 OCH₃] + HCl.", "r²SCAN+rVV10": 0.46, "HSE06-D3(BJ)": 0.61, "rev-vdW-DF2": 0.41, "RPBE": 0.68, "ωB97M-V": 0.46}, {"member": "OH", "note": "[La with 1 OH] + H₂O → [La with 2 OH] + HCl. With 2 OH, 1 OH lies under the surface, and no way there was calculated. So that state's energy isn't that of binding on top.", "r²SCAN+rVV10": 0.27, "HSE06-D3(BJ)": 0.43, "rev-vdW-DF2": 0.26, "RPBE": 0.13, "ωB97M-V": 0.29}, {"member": "OiPr", "note": "[La with 1 OiPr] + iPrOH → [La with 2 OiPr] + HCl. OiPr is isopropoxide.", "r²SCAN+rVV10": 0.45, "HSE06-D3(BJ)": 0.52, "rev-vdW-DF2": 0.44, "RPBE": 1.32, "ωB97M-V": 0.34}, {"member": "SCH₃", "note": "[La with 1 SCH₃] + CH₃SH → [La with 2 SCH₃] + HCl.", "r²SCAN+rVV10": 0.44, "HSE06-D3(BJ)": 0.33, "rev-vdW-DF2": 0.41, "RPBE": 0.64, "ωB97M-V": 0.47}, {"member": "acac", "note": "[La with 1 acac] + Hacac → [La with 2 acac] + HCl. acac is acetylacetonate.", "r²SCAN+rVV10": -0.23, "HSE06-D3(BJ)": -0.17, "rev-vdW-DF2": -0.2, "RPBE": 0.41, "ωB97M-V": -0.35}, {"member": "acnac", "note": "[La with 1 acnac] + Hacnac → [La with 2 acnac] + HCl. acnac is 4-iminopent-2-en-2-olate.", "r²SCAN+rVV10": 0.04, "HSE06-D3(BJ)": 0.04, "rev-vdW-DF2": 0.06, "RPBE": 0.79, "ωB97M-V": -0.09}, {"member": "dmae", "note": "[La with 1 dmae] + Hdmae → [La with 2 dmae] + HCl. dmae is 2-dimethylaminoethoxide.", "r²SCAN+rVV10": 0.02, "HSE06-D3(BJ)": 0.04, "rev-vdW-DF2": -0.01, "RPBE": 0.73, "ωB97M-V": -0.09}, {"member": "hfac", "note": "[La with 1 hfac] + Hhfac → [La with 2 hfac] + HCl. With 2 hfac, a ligand is mainly bonded to a neighbouring La atom. hfac is hexafluoroacetylacetonate.", "r²SCAN+rVV10": -0.33, "HSE06-D3(BJ)": 0.02, "rev-vdW-DF2": -0.15, "RPBE": 0.95, "ωB97M-V": -0.43}, {"member": "tfac", "note": "[La with 1 tfac] + Htfac → [La with 2 tfac] + HCl. With 2 tfac, a ligand is mainly bonded to a neighbouring La atom. tfac is trifluoroacetylacetonate.", "r²SCAN+rVV10": -0.26, "HSE06-D3(BJ)": -0.05, "rev-vdW-DF2": -0.15, "RPBE": 0.8, "ωB97M-V": -0.44}], "agreement": {"margin": 0.03, "all methods but RPBE": {"on_each_member's_sign": {"agree": 14, "disagree": 3, "too_close_to_tell": 3}, "on_each_pair's_order": {"agree": 152, "disagree": 21, "too_close_to_tell": 17}}, "all methods": {"on_each_member's_sign": {"agree": 11, "disagree": 9}, "on_each_pair's_order": {"agree": 125, "disagree": 54, "too_close_to_tell": 11}}, "HSE06-D3(BJ) against r²SCAN+rVV10": {"on_each_member's_sign": {"agree": 16, "disagree": 1, "too_close_to_tell": 3}, "on_each_pair's_order": {"agree": 156, "disagree": 17, "too_close_to_tell": 17}, "mean_difference": 0.0545, "mean_absolute_difference_as_percent_of_the_mean_size": 13.2, "mean_absolute_difference_in_changes_between_members_as_percent_of_their_mean_size": 12.5}, "rev-vdW-DF2 against r²SCAN+rVV10": {"on_each_member's_sign": {"agree": 18, "disagree": 0, "too_close_to_tell": 2}, "on_each_pair's_order": {"agree": 174, "disagree": 1, "too_close_to_tell": 15}, "mean_difference": -0.007, "mean_absolute_difference_as_percent_of_the_mean_size": 8.0, "mean_absolute_difference_in_changes_between_members_as_percent_of_their_mean_size": 7.8}, "ωB97M-V against r²SCAN+rVV10": {"on_each_member's_sign": {"agree": 18, "disagree": 1, "too_close_to_tell": 1}, "on_each_pair's_order": {"agree": 175, "disagree": 2, "too_close_to_tell": 13}, "mean_difference": -0.0425, "mean_absolute_difference_as_percent_of_the_mean_size": 6.5, "mean_absolute_difference_in_changes_between_members_as_percent_of_their_mean_size": 5.9}, "RPBE against r²SCAN+rVV10": {"on_each_member's_sign": {"agree": 12, "disagree": 7, "too_close_to_tell": 1}, "on_each_pair's_order": {"agree": 134, "disagree": 44, "too_close_to_tell": 12}, "mean_difference": 0.358, "mean_absolute_difference_as_percent_of_the_mean_size": 61.5, "mean_absolute_difference_in_changes_between_members_as_percent_of_their_mean_size": 48.5}}}, {"quantity": "the energy for the atom to leave with its ligands, in eV", "methods_and_checks": ["A model of a step in thermal atomic layer etching. Materials and reagents are varied systematically, so this pair needn't be a known or workable etch. Each value is the energy of its equation's right side less the left, so a large positive one is a very unfavourable step. What isn't in square brackets is a gas. Each gas is the one written molecule, though some would condense or form dimers, as those of Al and Ga do strongly. Plane-wave PAW DFT, with no zero-point terms. Learned potentials proposed the structures, r²SCAN+rVV10 converged them, and any other method is a single point on those. RPBE has no dispersion term, so can put a state that dispersion binds, as it does a large adsorbed molecule, far too high. This sort missed our check against the temperatures at which chlorosilanes and TiCl₄ begin to etch fluoride powders, which tests only an order. Over 17 cases, the energy of an atom's whole removal from one flat face in r²SCAN+rVV10 put 28 of 38 like pairs (74%) in the measured order, where the mark was 75% and chance gives 50%. Those cases rest on seven slabs, and no other ligand or sort of surface was tested. With two or more ligands on the atom, one search alone can miss a far lower form. "], "members": [{"member": "Br", "note": "[La with 2 Br] → [vacancy] + LaClBr₂.", "r²SCAN+rVV10": 4.99, "HSE06-D3(BJ)": 5.24, "rev-vdW-DF2": 4.56, "RPBE": 2.21, "ωB97M-V": 5.51}, {"member": "CF₃COO", "note": "[La with 2 CF₃COO] → [vacancy] + LaCl(CF₃COO)₂.", "r²SCAN+rVV10": 5.11, "HSE06-D3(BJ)": 5.11, "rev-vdW-DF2": 4.57, "RPBE": 1.82, "ωB97M-V": 5.57}, {"member": "CH₃", "note": "[La with 2 CH₃] → [vacancy] + LaCl(CH₃)₂. With 2 CH₃, a form with a ligand on a neighbouring atom may lie lower.", "r²SCAN+rVV10": 4.51, "HSE06-D3(BJ)": 4.59, "rev-vdW-DF2": 4.11, "RPBE": 1.78, "ωB97M-V": 5.01}, {"member": "CH₃COO", "note": "[La with 2 CH₃COO] → [vacancy] + LaCl(CH₃COO)₂.", "r²SCAN+rVV10": 5.06, "HSE06-D3(BJ)": 5.17, "rev-vdW-DF2": 4.58, "RPBE": 2.01, "ωB97M-V": 5.54}, {"member": "C₂H₅", "note": "[La with 2 C₂H₅] → [vacancy] + LaCl(C₂H₅)₂. With 2 C₂H₅, a form with a ligand on a neighbouring atom may lie lower.", "r²SCAN+rVV10": 4.47, "HSE06-D3(BJ)": 4.56, "rev-vdW-DF2": 4.07, "RPBE": 1.48, "ωB97M-V": 4.98}, {"member": "H", "note": "[La with 2 H] → [vacancy] + LaH₂Cl. With 2 H, a form with a ligand on a neighbouring atom may lie lower. With 2 H, 1 H lies under the surface, and no way there was calculated. So that state's energy isn't that of binding on top.", "r²SCAN+rVV10": 5.27, "HSE06-D3(BJ)": 5.37, "rev-vdW-DF2": 4.92, "RPBE": 3.45, "ωB97M-V": 5.63}, {"member": "HCOO", "note": "[La with 2 HCOO] → [vacancy] + LaCl(HCOO)₂.", "r²SCAN+rVV10": 5.0, "HSE06-D3(BJ)": 5.08, "rev-vdW-DF2": 4.51, "RPBE": 2.1, "ωB97M-V": 5.45}, {"member": "I", "note": "[La with 2 I] → [vacancy] + LaClI₂.", "r²SCAN+rVV10": 5.07, "HSE06-D3(BJ)": 5.44, "rev-vdW-DF2": 4.65, "RPBE": 2.22, "ωB97M-V": 5.62}, {"member": "Me₂amd", "note": "[La with 2 Me₂amd] → [vacancy] + LaCl(Me₂amd)₂. With 2 Me₂amd, a ligand is mainly bonded to a neighbouring La atom.", "r²SCAN+rVV10": 4.63, "HSE06-D3(BJ)": 4.79, "rev-vdW-DF2": 4.21, "RPBE": 0.87, "ωB97M-V": 5.13}, {"member": "NH₂", "note": "[La with 2 NH₂] → [vacancy] + LaCl(NH₂)₂.", "r²SCAN+rVV10": 5.28, "HSE06-D3(BJ)": 5.36, "rev-vdW-DF2": 4.8, "RPBE": 2.56, "ωB97M-V": 5.72}, {"member": "NMe₂", "note": "[La with 2 NMe₂] → [vacancy] + LaCl(NMe₂)₂.", "r²SCAN+rVV10": 4.68, "HSE06-D3(BJ)": 4.74, "rev-vdW-DF2": 4.22, "RPBE": 1.3, "ωB97M-V": 5.22}, {"member": "OCH₃", "note": "[La with 2 OCH₃] → [vacancy] + LaCl(OCH₃)₂.", "r²SCAN+rVV10": 5.01, "HSE06-D3(BJ)": 4.99, "rev-vdW-DF2": 4.51, "RPBE": 1.9, "ωB97M-V": 5.49}, {"member": "OH", "note": "[La with 2 OH] → [vacancy] + LaCl(OH)₂. With 2 OH, 1 OH lies under the surface, and no way there was calculated. So that state's energy isn't that of binding on top.", "r²SCAN+rVV10": 5.53, "HSE06-D3(BJ)": 5.46, "rev-vdW-DF2": 4.96, "RPBE": 2.98, "ωB97M-V": 5.91}, {"member": "OiPr", "note": "[La with 2 OiPr] → [vacancy] + LaCl(OiPr)₂.", "r²SCAN+rVV10": 5.14, "HSE06-D3(BJ)": 5.18, "rev-vdW-DF2": 4.57, "RPBE": 1.15, "ωB97M-V": 5.76}, {"member": "SCH₃", "note": "[La with 2 SCH₃] → [vacancy] + LaCl(SCH₃)₂.", "r²SCAN+rVV10": 5.76, "HSE06-D3(BJ)": 6.15, "rev-vdW-DF2": 5.37, "RPBE": 2.72, "ωB97M-V": 6.3}, {"member": "acac", "note": "[La with 2 acac] → [vacancy] + LaCl(acac)₂.", "r²SCAN+rVV10": 4.57, "HSE06-D3(BJ)": 4.72, "rev-vdW-DF2": 4.1, "RPBE": 0.99, "ωB97M-V": 5.04}, {"member": "acnac", "note": "[La with 2 acnac] → [vacancy] + LaCl(acnac)₂.", "r²SCAN+rVV10": 4.8, "HSE06-D3(BJ)": 4.94, "rev-vdW-DF2": 4.31, "RPBE": 0.98, "ωB97M-V": 5.38}, {"member": "dmae", "note": "[La with 2 dmae] → [vacancy] + LaCl(dmae)₂.", "r²SCAN+rVV10": 5.07, "HSE06-D3(BJ)": 5.25, "rev-vdW-DF2": 4.6, "RPBE": 1.47, "ωB97M-V": 5.71}, {"member": "hfac", "note": "[La with 2 hfac] → [vacancy] + LaCl(hfac)₂. With 2 hfac, a ligand is mainly bonded to a neighbouring La atom.", "r²SCAN+rVV10": 4.45, "HSE06-D3(BJ)": 4.23, "rev-vdW-DF2": 3.81, "RPBE": 0.23, "ωB97M-V": 4.9}, {"member": "tfac", "note": "[La with 2 tfac] → [vacancy] + LaCl(tfac)₂. With 2 tfac, a ligand is mainly bonded to a neighbouring La atom.", "r²SCAN+rVV10": 4.49, "HSE06-D3(BJ)": 4.44, "rev-vdW-DF2": 3.94, "RPBE": 0.58, "ωB97M-V": 4.99}], "agreement": {"margin": 0.03, "all methods but RPBE": {"on_each_member's_sign": {"agree": 20, "disagree": 0}, "on_each_pair's_order": {"agree": 156, "disagree": 17, "too_close_to_tell": 17}}, "all methods": {"on_each_member's_sign": {"agree": 20, "disagree": 0}, "on_each_pair's_order": {"agree": 132, "disagree": 45, "too_close_to_tell": 13}}, "HSE06-D3(BJ) against r²SCAN+rVV10": {"on_each_member's_sign": {"agree": 20, "disagree": 0}, "on_each_pair's_order": {"agree": 162, "disagree": 11, "too_close_to_tell": 17}, "mean_difference": 0.096, "mean_absolute_difference_as_percent_of_the_mean_size": 2.7, "mean_absolute_difference_in_changes_between_members_as_percent_of_their_mean_size": 37.3}, "rev-vdW-DF2 against r²SCAN+rVV10": {"on_each_member's_sign": {"agree": 20, "disagree": 0}, "on_each_pair's_order": {"agree": 167, "disagree": 2, "too_close_to_tell": 21}, "mean_difference": -0.476, "mean_absolute_difference_as_percent_of_the_mean_size": 9.6, "mean_absolute_difference_in_changes_between_members_as_percent_of_their_mean_size": 19.8}, "ωB97M-V against r²SCAN+rVV10": {"on_each_member's_sign": {"agree": 20, "disagree": 0}, "on_each_pair's_order": {"agree": 168, "disagree": 5, "too_close_to_tell": 17}, "mean_difference": 0.499, "mean_absolute_difference_as_percent_of_the_mean_size": 10.1, "mean_absolute_difference_in_changes_between_members_as_percent_of_their_mean_size": 18.9}, "RPBE against r²SCAN+rVV10": {"on_each_member's_sign": {"agree": 20, "disagree": 0}, "on_each_pair's_order": {"agree": 143, "disagree": 33, "too_close_to_tell": 14}, "mean_difference": -3.2, "mean_absolute_difference_as_percent_of_the_mean_size": 64.8, "mean_absolute_difference_in_changes_between_members_as_percent_of_their_mean_size": 159.9}}}, {"quantity": "the energy of the whole removal from this site, in eV", "methods_and_checks": ["A model of a step in thermal atomic layer etching. Materials and reagents are varied systematically, so this pair needn't be a known or workable etch. Each value is the energy of its equation's right side less the left, so a large positive one is a very unfavourable step. What isn't in square brackets is a gas. Each gas is the one written molecule, though some would condense or form dimers, as those of Al and Ga do strongly. Plane-wave PAW DFT, with no zero-point terms. Learned potentials proposed the structures, r²SCAN+rVV10 converged them, and any other method is a single point on those. RPBE has no dispersion term, so can put a state that dispersion binds, as it does a large adsorbed molecule, far too high. This sort missed our check against the temperatures at which chlorosilanes and TiCl₄ begin to etch fluoride powders, which tests only an order. Over 17 cases, the energy of an atom's whole removal from one flat face in r²SCAN+rVV10 put 28 of 38 like pairs (74%) in the measured order, where the mark was 75% and chance gives 50%. Those cases rest on seven slabs, and no other ligand or sort of surface was tested. With two or more ligands on the atom, one search alone can miss a far lower form. "], "members": [{"member": "Br", "note": "[surface] + 2 HBr → [vacancy] + LaClBr₂ + 2 HCl.", "r²SCAN+rVV10": 4.81, "HSE06-D3(BJ)": 4.95, "rev-vdW-DF2": 4.43, "RPBE": 2.12, "ωB97M-V": 5.33}, {"member": "CF₃COO", "note": "[surface] + 2 CF₃COOH → [vacancy] + LaCl(CF₃COO)₂ + 2 HCl.", "r²SCAN+rVV10": 4.5, "HSE06-D3(BJ)": 4.75, "rev-vdW-DF2": 4.06, "RPBE": 1.99, "ωB97M-V": 4.94}, {"member": "CH₃", "note": "[surface] + 2 CH₄ → [vacancy] + LaCl(CH₃)₂ + 2 HCl.", "r²SCAN+rVV10": 10.5, "HSE06-D3(BJ)": 10.56, "rev-vdW-DF2": 9.88, "RPBE": 7.55, "ωB97M-V": 10.97}, {"member": "CH₃COO", "note": "[surface] + 2 CH₃COOH → [vacancy] + LaCl(CH₃COO)₂ + 2 HCl.", "r²SCAN+rVV10": 4.49, "HSE06-D3(BJ)": 4.73, "rev-vdW-DF2": 4.05, "RPBE": 2.0, "ωB97M-V": 4.93}, {"member": "C₂H₅", "note": "[surface] + 2 C₂H₆ → [vacancy] + LaCl(C₂H₅)₂ + 2 HCl.", "r²SCAN+rVV10": 10.28, "HSE06-D3(BJ)": 10.37, "rev-vdW-DF2": 9.68, "RPBE": 7.51, "ωB97M-V": 10.79}, {"member": "H", "note": "[surface] + 2 H₂ → [vacancy] + LaH₂Cl + 2 HCl.", "r²SCAN+rVV10": 9.93, "HSE06-D3(BJ)": 9.87, "rev-vdW-DF2": 9.37, "RPBE": 6.89, "ωB97M-V": 10.23}, {"member": "HCOO", "note": "[surface] + 2 HCOOH → [vacancy] + LaCl(HCOO)₂ + 2 HCl.", "r²SCAN+rVV10": 4.58, "HSE06-D3(BJ)": 4.84, "rev-vdW-DF2": 4.14, "RPBE": 2.08, "ωB97M-V": 5.01}, {"member": "I", "note": "[surface] + 2 HI → [vacancy] + LaClI₂ + 2 HCl.", "r²SCAN+rVV10": 4.97, "HSE06-D3(BJ)": 5.07, "rev-vdW-DF2": 4.63, "RPBE": 2.31, "ωB97M-V": 5.51}, {"member": "Me₂amd", "note": "[surface] + 2 H(Me₂amd) → [vacancy] + LaCl(Me₂amd)₂ + 2 HCl.", "r²SCAN+rVV10": 5.69, "HSE06-D3(BJ)": 5.8, "rev-vdW-DF2": 5.18, "RPBE": 3.23, "ωB97M-V": 6.11}, {"member": "NH₂", "note": "[surface] + 2 NH₃ → [vacancy] + LaCl(NH₂)₂ + 2 HCl.", "r²SCAN+rVV10": 7.86, "HSE06-D3(BJ)": 7.99, "rev-vdW-DF2": 7.25, "RPBE": 4.98, "ωB97M-V": 8.29}, {"member": "NMe₂", "note": "[surface] + 2 HNMe₂ → [vacancy] + LaCl(NMe₂)₂ + 2 HCl.", "r²SCAN+rVV10": 7.68, "HSE06-D3(BJ)": 7.83, "rev-vdW-DF2": 7.07, "RPBE": 4.95, "ωB97M-V": 8.24}, {"member": "OCH₃", "note": "[surface] + 2 CH₃OH → [vacancy] + LaCl(OCH₃)₂ + 2 HCl.", "r²SCAN+rVV10": 5.97, "HSE06-D3(BJ)": 6.19, "rev-vdW-DF2": 5.36, "RPBE": 3.19, "ωB97M-V": 6.47}, {"member": "OH", "note": "[surface] + 2 H₂O → [vacancy] + LaCl(OH)₂ + 2 HCl.", "r²SCAN+rVV10": 6.15, "HSE06-D3(BJ)": 6.38, "rev-vdW-DF2": 5.56, "RPBE": 3.34, "ωB97M-V": 6.57}, {"member": "OiPr", "note": "[surface] + 2 iPrOH → [vacancy] + LaCl(OiPr)₂ + 2 HCl.", "r²SCAN+rVV10": 5.95, "HSE06-D3(BJ)": 6.13, "rev-vdW-DF2": 5.33, "RPBE": 3.25, "ωB97M-V": 6.44}, {"member": "SCH₃", "note": "[surface] + 2 CH₃SH → [vacancy] + LaCl(SCH₃)₂ + 2 HCl.", "r²SCAN+rVV10": 6.63, "HSE06-D3(BJ)": 6.76, "rev-vdW-DF2": 6.17, "RPBE": 3.99, "ωB97M-V": 7.22}, {"member": "acac", "note": "[surface] + 2 Hacac → [vacancy] + LaCl(acac)₂ + 2 HCl.", "r²SCAN+rVV10": 4.09, "HSE06-D3(BJ)": 4.27, "rev-vdW-DF2": 3.68, "RPBE": 1.68, "ωB97M-V": 4.37}, {"member": "acnac", "note": "[surface] + 2 Hacnac → [vacancy] + LaCl(acnac)₂ + 2 HCl.", "r²SCAN+rVV10": 4.86, "HSE06-D3(BJ)": 5.01, "rev-vdW-DF2": 4.42, "RPBE": 2.44, "ωB97M-V": 5.17}, {"member": "dmae", "note": "[surface] + 2 Hdmae → [vacancy] + LaCl(dmae)₂ + 2 HCl.", "r²SCAN+rVV10": 4.81, "HSE06-D3(BJ)": 5.07, "rev-vdW-DF2": 4.31, "RPBE": 2.65, "ωB97M-V": 5.26}, {"member": "hfac", "note": "[surface] + 2 Hhfac → [vacancy] + LaCl(hfac)₂ + 2 HCl.", "r²SCAN+rVV10": 3.93, "HSE06-D3(BJ)": 4.12, "rev-vdW-DF2": 3.53, "RPBE": 1.53, "ωB97M-V": 4.26}, {"member": "tfac", "note": "[surface] + 2 Htfac → [vacancy] + LaCl(tfac)₂ + 2 HCl.", "r²SCAN+rVV10": 4.06, "HSE06-D3(BJ)": 4.24, "rev-vdW-DF2": 3.66, "RPBE": 1.67, "ωB97M-V": 4.33}], "agreement": {"margin": 0.03, "all methods but RPBE": {"on_each_member's_sign": {"agree": 20, "disagree": 0}, "on_each_pair's_order": {"agree": 183, "disagree": 3, "too_close_to_tell": 4}}, "all methods": {"on_each_member's_sign": {"agree": 20, "disagree": 0}, "on_each_pair's_order": {"agree": 179, "disagree": 7, "too_close_to_tell": 4}}, "HSE06-D3(BJ) against r²SCAN+rVV10": {"on_each_member's_sign": {"agree": 20, "disagree": 0}, "on_each_pair's_order": {"agree": 184, "disagree": 1, "too_close_to_tell": 5}, "mean_difference": 0.16, "mean_absolute_difference_as_percent_of_the_mean_size": 2.7, "mean_absolute_difference_in_changes_between_members_as_percent_of_their_mean_size": 3.8}, "rev-vdW-DF2 against r²SCAN+rVV10": {"on_each_member's_sign": {"agree": 20, "disagree": 0}, "on_each_pair's_order": {"agree": 185, "disagree": 0, "too_close_to_tell": 5}, "mean_difference": -0.499, "mean_absolute_difference_as_percent_of_the_mean_size": 8.2, "mean_absolute_difference_in_changes_between_members_as_percent_of_their_mean_size": 4.8}, "ωB97M-V against r²SCAN+rVV10": {"on_each_member's_sign": {"agree": 20, "disagree": 0}, "on_each_pair's_order": {"agree": 184, "disagree": 2, "too_close_to_tell": 4}, "mean_difference": 0.435, "mean_absolute_difference_as_percent_of_the_mean_size": 7.1, "mean_absolute_difference_in_changes_between_members_as_percent_of_their_mean_size": 4.7}, "RPBE against r²SCAN+rVV10": {"on_each_member's_sign": {"agree": 20, "disagree": 0}, "on_each_pair's_order": {"agree": 180, "disagree": 4, "too_close_to_tell": 6}, "mean_difference": -2.62, "mean_absolute_difference_as_percent_of_the_mean_size": 43.0, "mean_absolute_difference_in_changes_between_members_as_percent_of_their_mean_size": 11.2}}}, {"quantity": "the energy of the whole removal from the bulk crystal, in eV", "methods_and_checks": ["A model of a step in thermal atomic layer etching. Materials and reagents are varied systematically, so this pair needn't be a known or workable etch. Each value is the energy of its equation's right side less the left, so a large positive one is a very unfavourable step. What isn't in square brackets is a gas. Each gas is the one written molecule, though some would condense or form dimers, as those of Al and Ga do strongly. Plane-wave PAW DFT, with no zero-point terms. Learned potentials proposed the structures, r²SCAN+rVV10 converged them, and any other method is a single point on those. RPBE has no dispersion term, so can put a state that dispersion binds, as it does a large adsorbed molecule, far too high. This sort missed our check against the temperatures at which chlorosilanes and TiCl₄ begin to etch fluoride powders, which tests only an order. Over 17 cases, the energy of an atom's whole removal from one flat face in r²SCAN+rVV10 put 28 of 38 like pairs (74%) in the measured order, where the mark was 75% and chance gives 50%. Those cases rest on seven slabs, and no other ligand or sort of surface was tested. With two or more ligands on the atom, one search alone can miss a far lower form. "], "members": [{"member": "Br", "note": "[La's share of the crystal] + 2 HBr → LaClBr₂ + 2 HCl.", "r²SCAN+rVV10": 3.37, "HSE06-D3(BJ)": 3.5, "rev-vdW-DF2": 3.11, "RPBE": 1.41, "ωB97M-V": 3.69}, {"member": "CF₃COO", "note": "[La's share of the crystal] + 2 CF₃COOH → LaCl(CF₃COO)₂ + 2 HCl.", "r²SCAN+rVV10": 3.07, "HSE06-D3(BJ)": 3.3, "rev-vdW-DF2": 2.74, "RPBE": 1.28, "ωB97M-V": 3.3}, {"member": "CH₃", "note": "[La's share of the crystal] + 2 CH₄ → LaCl(CH₃)₂ + 2 HCl.", "r²SCAN+rVV10": 9.07, "HSE06-D3(BJ)": 9.11, "rev-vdW-DF2": 8.55, "RPBE": 6.84, "ωB97M-V": 9.33}, {"member": "CH₃COO", "note": "[La's share of the crystal] + 2 CH₃COOH → LaCl(CH₃COO)₂ + 2 HCl.", "r²SCAN+rVV10": 3.05, "HSE06-D3(BJ)": 3.29, "rev-vdW-DF2": 2.72, "RPBE": 1.29, "ωB97M-V": 3.28}, {"member": "C₂H₅", "note": "[La's share of the crystal] + 2 C₂H₆ → LaCl(C₂H₅)₂ + 2 HCl.", "r²SCAN+rVV10": 8.84, "HSE06-D3(BJ)": 8.92, "rev-vdW-DF2": 8.35, "RPBE": 6.8, "ωB97M-V": 9.15}, {"member": "H", "note": "[La's share of the crystal] + 2 H₂ → LaH₂Cl + 2 HCl.", "r²SCAN+rVV10": 8.49, "HSE06-D3(BJ)": 8.42, "rev-vdW-DF2": 8.05, "RPBE": 6.17, "ωB97M-V": 8.59}, {"member": "HCOO", "note": "[La's share of the crystal] + 2 HCOOH → LaCl(HCOO)₂ + 2 HCl.", "r²SCAN+rVV10": 3.14, "HSE06-D3(BJ)": 3.39, "rev-vdW-DF2": 2.82, "RPBE": 1.37, "ωB97M-V": 3.37}, {"member": "I", "note": "[La's share of the crystal] + 2 HI → LaClI₂ + 2 HCl.", "r²SCAN+rVV10": 3.53, "HSE06-D3(BJ)": 3.62, "rev-vdW-DF2": 3.31, "RPBE": 1.59, "ωB97M-V": 3.87}, {"member": "Me₂amd", "note": "[La's share of the crystal] + 2 H(Me₂amd) → LaCl(Me₂amd)₂ + 2 HCl.", "r²SCAN+rVV10": 4.26, "HSE06-D3(BJ)": 4.35, "rev-vdW-DF2": 3.86, "RPBE": 2.52, "ωB97M-V": 4.47}, {"member": "NH₂", "note": "[La's share of the crystal] + 2 NH₃ → LaCl(NH₂)₂ + 2 HCl.", "r²SCAN+rVV10": 6.42, "HSE06-D3(BJ)": 6.54, "rev-vdW-DF2": 5.93, "RPBE": 4.27, "ωB97M-V": 6.64}, {"member": "NMe₂", "note": "[La's share of the crystal] + 2 HNMe₂ → LaCl(NMe₂)₂ + 2 HCl.", "r²SCAN+rVV10": 6.25, "HSE06-D3(BJ)": 6.38, "rev-vdW-DF2": 5.74, "RPBE": 4.24, "ωB97M-V": 6.6}, {"member": "OCH₃", "note": "[La's share of the crystal] + 2 CH₃OH → LaCl(OCH₃)₂ + 2 HCl.", "r²SCAN+rVV10": 4.53, "HSE06-D3(BJ)": 4.75, "rev-vdW-DF2": 4.04, "RPBE": 2.47, "ωB97M-V": 4.82}, {"member": "OH", "note": "[La's share of the crystal] + 2 H₂O → LaCl(OH)₂ + 2 HCl.", "r²SCAN+rVV10": 4.72, "HSE06-D3(BJ)": 4.93, "rev-vdW-DF2": 4.23, "RPBE": 2.63, "ωB97M-V": 4.93}, {"member": "OiPr", "note": "[La's share of the crystal] + 2 iPrOH → LaCl(OiPr)₂ + 2 HCl.", "r²SCAN+rVV10": 4.51, "HSE06-D3(BJ)": 4.69, "rev-vdW-DF2": 4.01, "RPBE": 2.54, "ωB97M-V": 4.79}, {"member": "SCH₃", "note": "[La's share of the crystal] + 2 CH₃SH → LaCl(SCH₃)₂ + 2 HCl.", "r²SCAN+rVV10": 5.19, "HSE06-D3(BJ)": 5.31, "rev-vdW-DF2": 4.85, "RPBE": 3.28, "ωB97M-V": 5.57}, {"member": "acac", "note": "[La's share of the crystal] + 2 Hacac → LaCl(acac)₂ + 2 HCl.", "r²SCAN+rVV10": 2.66, "HSE06-D3(BJ)": 2.82, "rev-vdW-DF2": 2.36, "RPBE": 0.97, "ωB97M-V": 2.73}, {"member": "acnac", "note": "[La's share of the crystal] + 2 Hacnac → LaCl(acnac)₂ + 2 HCl.", "r²SCAN+rVV10": 3.42, "HSE06-D3(BJ)": 3.56, "rev-vdW-DF2": 3.1, "RPBE": 1.73, "ωB97M-V": 3.53}, {"member": "dmae", "note": "[La's share of the crystal] + 2 Hdmae → LaCl(dmae)₂ + 2 HCl.", "r²SCAN+rVV10": 3.38, "HSE06-D3(BJ)": 3.62, "rev-vdW-DF2": 2.99, "RPBE": 1.93, "ωB97M-V": 3.62}, {"member": "hfac", "note": "[La's share of the crystal] + 2 Hhfac → LaCl(hfac)₂ + 2 HCl.", "r²SCAN+rVV10": 2.49, "HSE06-D3(BJ)": 2.68, "rev-vdW-DF2": 2.21, "RPBE": 0.82, "ωB97M-V": 2.62}, {"member": "tfac", "note": "[La's share of the crystal] + 2 Htfac → LaCl(tfac)₂ + 2 HCl.", "r²SCAN+rVV10": 2.62, "HSE06-D3(BJ)": 2.79, "rev-vdW-DF2": 2.34, "RPBE": 0.96, "ωB97M-V": 2.69}], "agreement": {"margin": 0.03, "all methods but RPBE": {"on_each_member's_sign": {"agree": 20, "disagree": 0}, "on_each_pair's_order": {"agree": 183, "disagree": 3, "too_close_to_tell": 4}}, "all methods": {"on_each_member's_sign": {"agree": 20, "disagree": 0}, "on_each_pair's_order": {"agree": 179, "disagree": 7, "too_close_to_tell": 4}}, "HSE06-D3(BJ) against r²SCAN+rVV10": {"on_each_member's_sign": {"agree": 20, "disagree": 0}, "on_each_pair's_order": {"agree": 184, "disagree": 1, "too_close_to_tell": 5}, "mean_difference": 0.148, "mean_absolute_difference_as_percent_of_the_mean_size": 3.3, "mean_absolute_difference_in_changes_between_members_as_percent_of_their_mean_size": 3.9}, "rev-vdW-DF2 against r²SCAN+rVV10": {"on_each_member's_sign": {"agree": 20, "disagree": 0}, "on_each_pair's_order": {"agree": 185, "disagree": 0, "too_close_to_tell": 5}, "mean_difference": -0.385, "mean_absolute_difference_as_percent_of_the_mean_size": 8.3, "mean_absolute_difference_in_changes_between_members_as_percent_of_their_mean_size": 5.0}, "ωB97M-V against r²SCAN+rVV10": {"on_each_member's_sign": {"agree": 20, "disagree": 0}, "on_each_pair's_order": {"agree": 185, "disagree": 2, "too_close_to_tell": 3}, "mean_difference": 0.229, "mean_absolute_difference_as_percent_of_the_mean_size": 4.9, "mean_absolute_difference_in_changes_between_members_as_percent_of_their_mean_size": 4.7}, "RPBE against r²SCAN+rVV10": {"on_each_member's_sign": {"agree": 20, "disagree": 0}, "on_each_pair's_order": {"agree": 180, "disagree": 4, "too_close_to_tell": 6}, "mean_difference": -1.9, "mean_absolute_difference_as_percent_of_the_mean_size": 40.7, "mean_absolute_difference_in_changes_between_members_as_percent_of_their_mean_size": 11.2}}}]}